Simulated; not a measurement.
{"molecule": "Y(MeCp)3", "what": "How tris(methylcyclopentadienyl)yttrium ionises, takes up an electron and breaks into ions, in the gas", "formula": "C18H21Y", "ligands": {"MeCp": "methylcyclopentadienyl"}, "about": "Each species is calculated as one molecule in vacuum, in its lowest form found. Molecules are chosen to fill series, and some have never been made.", "series": ["The ions of YX3, in the gas", "The ions of Y(MeCp)ₙ, in the gas", "Ions by the loss of X from YX3, in the gas", "Ions by the loss of MeCp from Y(MeCp)ₙ, in the gas"], "method": {"program": "PySCF 2.15.1, with density fitting. Our own code converges most of its orbitals, by direct minimisation, moves the atoms, and does some of its sums in a faster order.", "structures": "Relaxed in ωB97X-D3(BJ) and def2-TZVP (def2-SVP on C and H past 12 atoms), with core potentials beyond Kr, and with diffuse s and p functions for an anion. Differences of its forces gave the harmonic vibrations. Hirshfeld's charges and spins rest on spherical, spin-restricted Hartree–Fock atoms in their ground configurations, with fractional fillings.", "search": "A neutral's shapes, conformers and spins were searched with the learned potential OrbMol-v2, and then with DFT. Each ion was relaxed in its likely spins, first in def2-SVP, from the neutral's structure, from forms that the potential proposed and, with up to 8 atoms, from stretched and bent ones. It's the lowest form that any start reached, even if its bonds changed. Other isomers weren't searched for, and may lie lower.", "energies": "Differences of single points on those structures, with all electrons and scalar relativity (X2C), in x2c-TZVPPall with diffuse s, p and d functions (on H, x2c-TZVPall with a diffuse s). Each electronic state is the lowest found in ωB97X-D3(BJ), and the other methods start from it. Open shells are unrestricted, and so is a singlet where that was found to lower it. The main method is ωB97M-V, whose VV10 term is added after convergence, and B2GP-PLYP is a double hybrid. Each species has the spin that is lowest in ωB97M-V, unless all three other functionals put another lower. PBE0, and r²SCAN more so, tend to spread a hole or an extra electron too widely, which makes such ions too stable. An anion counts only if it holds its electron, in ωB97M-V and at its own structure, since the energy of one that doesn't depends on the basis.", "shared_terms": "Every method's value includes the same spin–orbit shift, from two-component X2C with Boettger's screening, in a split-valence basis, with 30% exact and 70% non-collinear Slater exchange, whose spin part is scaled where a transition metal's spin would otherwise change. In tests that scaling itself lowered a state by up to 0.14 eV (2% of an ionisation energy), and which states had it isn't recorded. The shift can also miss much of a degenerate level's lowering, which matters most in small radicals of heavy metals. Adiabatic values and thresholds are for 0 K, with the same unscaled zero-point energies. Vertical ones have none. An affinity is positive where the anion lies below the neutral.", "neutrals_whose_search_was_refined_in_PBE0-D3(BJ)_in_dft": ["Y(MeCp)3", "Y(MeCp)2", "MeCp"]}, "checks_against_measurements": ["On 24 measured vertical ionisation energies of transition metals' compounds (d⁰ and d¹⁰ halides and oxides, metallocenes and two carbonyls), ωB97M-V is off by a mean of 0.22 eV (2.3%), which passes the limit of 5% that was set beforehand, as do its trends. It had no case like this one, so this counts as unchecked.", "On 23 measured adiabatic ionisation energies of transition metals' compounds (small oxides, carbonyls, Cp compounds and three monofluorides), ωB97M-V is off by a mean of 0.22 eV (2.9%), which passes the limit of 5% that was set beforehand, as do its trends. It had no case like this one, so this counts as unchecked.", "On 36 measured adiabatic electron affinities of transition metals' compounds (mostly oxides and carbonyls, with only two halides), ωB97M-V is off by a mean of 0.20 eV (9.8%), which passes the limit of 12% that was set beforehand, as do its trends. It had no case like this one, so this counts as unchecked.", "On 14 measured vertical detachment energies (two thirds of them of metal halides' closed-shell anions), ωB97M-V is off by a mean of 0.13 eV (2.7%), but that is too few to judge. It gave no value for 1 more. Its mean signed error is -2.0%, and its largest is 0.22 eV. Its differences between related molecules are 17% off, and 5 of the 5 that are clearly not zero have the right sign. The other methods' mean errors are PBE0-D3(BJ) 11.1% on 14, r²SCAN-D4 15.0% on 14, B2GP-PLYP-D3(BJ) 5.4% on 14, CCSD(T) 1.2% on 14.", "On 16 measured thresholds of dissociative ionisation (of halomethanes, three hydrides and three carbonyls), ωB97M-V is off by a mean of 0.25 eV (2.1%), which passes the limit of 3% that was set beforehand, as do its trends. It had no case like this one, so this counts as unchecked.", "Vertical affinities and the other thresholds have no check of their own."], "check_of_the_search": "120 of these molecules, of up to 25 atoms, were drawn at random and calculated again from other starts, with twice the search. Of 63 main-group ones, 59 kept their ionisation energies and adiabatic affinity within 0.05 eV (about 0.5% of an ionisation energy), and in 1 a value changed by over 0.2 eV or only one search found the ion. Of 57 with a transition metal, 54 kept their ionisation energies and adiabatic affinity within 0.05 eV (about 0.5% of an ionisation energy), and in none a value changed by over 0.2 eV or only one search found the ion.", "check_in_a_second_code": "Psi4 1.11 repeated ωB97M-V's single points for 56 small molecules drawn at random, from its own first guess and with no search for the electronic state. Of 99 adiabatic ionisation energies and affinities, 88 agree within 0.02 eV (about 0.2% of an ionisation energy, or 1% of an affinity), and 9 differ by over 0.1 eV. In 8 of those Psi4's total energies are the higher, as they would be if it stopped in a higher state. The median difference is 0.3 meV. ", "doubts": ["Some of these results are doubtful; see the notes after them."], "ionisation": {"vertical_ionisation_energy": {"eV": {"ωB97M-V": 7.1, "PBE0-D3(BJ)": 6.72, "r²SCAN-D4": 6.57, "B2GP-PLYP-D3(BJ)": 6.82}, "agreement": "They agree on its sign, and span 0.53 eV (7% of ωB97M-V's).", "of_which_eV": {"spin–orbit": 0.0}}, "adiabatic_ionisation_energy": {"eV": {"ωB97M-V": 6.94, "PBE0-D3(BJ)": 6.66, "r²SCAN-D4": 6.51, "B2GP-PLYP-D3(BJ)": 6.82}, "agreement": "They agree on its sign, and span 0.43 eV (6% of ωB97M-V's).", "of_which_eV": {"zero-point": 0.0, "spin–orbit": 0.0}}, "the_ion's_relaxation_from_the_neutral's_structure_in_ωB97M-V_eV": -0.16, "the_orbital_that_is_emptied_in_ωB97M-V": {"percent_on": {"C 2p": 98}, "rms_radius_Å": 2.9, "without_that_electron_it_is_a": "doublet"}}, "attachment": {"adiabatic_electron_affinity": {"eV": {"ωB97M-V": 0.19, "PBE0-D3(BJ)": 0.28, "r²SCAN-D4": 0.42, "B2GP-PLYP-D3(BJ)": 0.25}, "agreement": "They agree on its sign, and span 0.23 eV (121% of ωB97M-V's).", "of_which_eV": {"zero-point": 0.09, "spin–orbit": 0.0}}, "anion's_vertical_detachment_energy": {"eV": {"ωB97M-V": 0.17, "PBE0-D3(BJ)": 0.29, "r²SCAN-D4": 0.39, "B2GP-PLYP-D3(BJ)": 0.24}, "agreement": "They agree on its sign, and span 0.22 eV (129% of ωB97M-V's).", "of_which_eV": {"spin–orbit": 0.0}}, "the_extra_electron's_orbital_in_the_relaxed_anion_in_ωB97M-V": {"percent_on": {"Y 4d": 53, "C 2p": 17, "Y 5s": 17, "beyond the free atoms' filled and partly filled shells": 11}, "rms_radius_Å": 2.4, "without_that_electron_it_is_a": "singlet"}, "notes": ["At the neutral's structure, Y(MeCp)3⁻ isn't bound in these calculations, so no vertical affinity is given."]}, "breaking": {"a_threshold_is": "The least energy that an electron has to bring, for two parts at rest in their lowest forms. An ion can appear later than that, since no barrier or rate of breaking is calculated, and attachment happens only at the molecule's resonances, which aren't calculated either. A negative threshold means that the step gives out energy. To break a bond into neutrals or an ion pair, an electron usually has to excite the molecule first, which can take several eV more than the energy given. Only the breaks that are listed were calculated, and another, such as one within a ligand or the loss of H2 or HX, may need less.", "breaks": [{"parts": [{"species": "Y(MeCp)2", "name": "bis(methylcyclopentadienyl)yttrium", "spins": {"Y(MeCp)2": "doublet", "Y(MeCp)2⁺": "singlet", "Y(MeCp)2⁻": "singlet"}, "in_ωB97M-V_eV": {"adiabatic ionisation energy": 4.56, "adiabatic electron affinity": 0.28}}, {"species": "MeCp", "name": "methylcyclopentadienyl radical", "spins": {"MeCp": "doublet", "MeCp⁺": "triplet", "MeCp⁻": "singlet"}, "in_ωB97M-V_eV": {"adiabatic ionisation energy": 8.0, "adiabatic electron affinity": 1.6}}], "thresholds": [{"bond dissociation energy at 0 K": "Y(MeCp)3 → Y(MeCp)2 + MeCp", "eV": {"ωB97M-V": 4.1, "PBE0-D3(BJ)": 3.87, "r²SCAN-D4": 3.78, "B2GP-PLYP-D3(BJ)": 4.19}, "agreement": "They agree on its sign, and span 0.41 eV (10% of ωB97M-V's).", "of_which_eV": {"zero-point": -0.14, "spin–orbit": 0.0}}, {"dissociative ionisation": "e⁻ + Y(MeCp)3 → Y(MeCp)2⁺ + MeCp + 2 e⁻", "eV": {"ωB97M-V": 8.65, "PBE0-D3(BJ)": 8.45, "r²SCAN-D4": 8.43, "B2GP-PLYP-D3(BJ)": 8.78}, "agreement": "They agree on its sign, and span 0.35 eV (4% of ωB97M-V's).", "of_which_eV": {"zero-point": -0.12, "spin–orbit": 0.0}, "dissociation_energy_of_Y(MeCp)3⁺_into_these_in_ωB97M-V_eV": 1.71}, {"dissociative ionisation": "e⁻ + Y(MeCp)3 → Y(MeCp)2 + MeCp⁺ + 2 e⁻", "eV": {"ωB97M-V": 12.1, "PBE0-D3(BJ)": 11.78, "r²SCAN-D4": 11.62, "B2GP-PLYP-D3(BJ)": 12.07}, "agreement": "They agree on its sign, and span 0.48 eV (4% of ωB97M-V's).", "of_which_eV": {"zero-point": -0.11, "spin–orbit": 0.0}, "dissociation_energy_of_Y(MeCp)3⁺_into_these_in_ωB97M-V_eV": 5.16}, {"dissociative attachment": "e⁻ + Y(MeCp)3 → Y(MeCp)2⁻ + MeCp", "eV": {"ωB97M-V": 3.82, "PBE0-D3(BJ)": 3.52, "r²SCAN-D4": 3.34, "B2GP-PLYP-D3(BJ)": 3.91}, "agreement": "They agree on its sign, and span 0.57 eV (15% of ωB97M-V's).", "of_which_eV": {"zero-point": -0.19, "spin–orbit": -0.01}, "dissociation_energy_of_Y(MeCp)3⁻_into_these_in_ωB97M-V_eV": 4.01}, {"dissociative attachment": "e⁻ + Y(MeCp)3 → Y(MeCp)2 + MeCp⁻", "eV": {"ωB97M-V": 2.5, "PBE0-D3(BJ)": 2.33, "r²SCAN-D4": 2.27, "B2GP-PLYP-D3(BJ)": 2.54}, "agreement": "They agree on its sign, and span 0.27 eV (11% of ωB97M-V's).", "of_which_eV": {"zero-point": -0.16, "spin–orbit": 0.0}, "dissociation_energy_of_Y(MeCp)3⁻_into_these_in_ωB97M-V_eV": 2.69}, {"ion pair": "e⁻ + Y(MeCp)3 → Y(MeCp)2⁺ + MeCp⁻ + e⁻", "eV": {"ωB97M-V": 7.05, "PBE0-D3(BJ)": 6.91, "r²SCAN-D4": 6.92, "B2GP-PLYP-D3(BJ)": 7.13}, "agreement": "They agree on its sign, and span 0.22 eV (3% of ωB97M-V's).", "of_which_eV": {"zero-point": -0.14, "spin–orbit": 0.0}}]}], "notes": ["In ωB97M-V the lowest dissociative ionisation here is e⁻ + Y(MeCp)3 → Y(MeCp)2⁺ + MeCp + 2 e⁻, at 8.65 eV. It's the lowest in the other methods too.", "In ωB97M-V the lowest dissociative attachment here is e⁻ + Y(MeCp)3 → Y(MeCp)2 + MeCp⁻, at 2.50 eV. It's the lowest in the other methods too."]}, "structures": [{"species": "Y(MeCp)3", "spin": "singlet", "in_ωB97X-D3(BJ)": {"parts": [{"part": "Y", "count": 1, "Hirshfeld_charge_e": 0.54}, {"part": "MeCp", "count": 3, "distances_Å": {"Y–C": [2.634, 2.638, 2.655, 2.66, 2.691]}, "Hirshfeld_charge_e": -0.18}], "angles_degrees": {"MeCp–Y–MeCp": [120]}, "zero_point_energy_eV": 9.182, "atoms_Å": "Y 0.000 0.000 0.000; C -1.605 -0.422 -2.118; C -2.311 0.436 -1.243; C -3.604 0.134 -0.530; C -1.618 1.679 -1.225; C -0.484 1.573 -2.061; C -0.464 0.261 -2.601; H -1.884 -1.447 -2.360; H -4.472 0.471 -1.122; H -3.726 -0.946 -0.355; H -3.659 0.644 0.445; H -1.930 2.563 -0.669; H 0.248 2.357 -2.256; H 0.274 -0.136 -3.301; C 0.635 2.512 0.725; C 0.000 1.919 1.842; C -1.303 2.342 2.469; C 0.865 0.896 2.321; C 2.006 0.845 1.490; C 1.855 1.837 0.486; H 0.236 3.337 0.135; H -1.134 3.058 3.291; H -1.847 1.483 2.894; H -1.963 2.833 1.737; H 0.675 0.273 3.196; H 2.852 0.165 1.597; H 2.573 2.069 -0.303; C -0.947 -2.456 0.120; C -0.564 -2.153 1.457; C -1.493 -2.024 2.636; C 0.849 -2.082 1.479; C 1.335 -2.289 0.166; C 0.219 -2.541 -0.674; H -1.972 -2.609 -0.220; H -1.049 -1.411 3.435; H -2.452 -1.564 2.347; H -1.724 -3.011 3.069; H 1.458 -1.877 2.359; H 2.384 -2.298 -0.137; H 0.257 -2.760 -1.742"}}, {"species": "Y(MeCp)3⁺", "spin": "doublet", "⟨S²⟩_in_ωB97M-V": 0.76, "starts_relaxed": {"by the learned potential": 28, "by DFT": 2}, "in_ωB97X-D3(BJ)": {"parts": [{"part": "Y", "count": 1, "Hirshfeld_charge_e": 0.53, "Hirshfeld_spin": -0.02}, {"part": "MeCp", "count": 1, "distances_Å": {"Y–C": [2.695, 2.707, 2.73, 2.731, 2.824]}, "Hirshfeld_charge_e": 0.35, "Hirshfeld_spin": 0.68}, {"part": "MeCp", "count": 1, "distances_Å": {"Y–C": [2.586, 2.593, 2.594, 2.595, 2.598]}, "Hirshfeld_charge_e": 0.04, "Hirshfeld_spin": 0.15}, {"part": "MeCp", "count": 1, "distances_Å": {"Y–C": [2.595, 2.604, 2.61, 2.611, 2.628]}, "Hirshfeld_charge_e": 0.07, "Hirshfeld_spin": 0.19}], "angles_degrees": {"MeCp–Y–MeCp": [117, 118, 126]}, "zero_point_energy_eV": 9.184, "atoms_Å": "Y 0.000 0.000 0.000; C -1.202 1.767 1.700; C -0.559 2.662 0.759; C -1.220 3.784 0.033; C 0.851 2.447 0.860; C 1.080 1.569 1.923; C -0.212 1.131 2.437; H -2.278 1.703 1.870; H -2.204 3.507 -0.370; H -1.388 4.607 0.750; H -0.589 4.179 -0.775; H 1.611 2.992 0.298; H 2.051 1.304 2.339; H -0.364 0.467 3.288; C -2.053 0.839 -1.345; C -2.075 -0.575 -1.449; C -3.136 -1.496 -0.909; C -0.943 -0.953 -2.220; C -0.214 0.215 -2.568; C -0.906 1.328 -2.040; H -2.828 1.440 -0.869; H -2.731 -2.492 -0.677; H -3.601 -1.090 0.003; H -3.939 -1.633 -1.650; H -0.705 -1.969 -2.531; H 0.688 0.250 -3.180; H -0.639 2.372 -2.195; C 2.237 -1.195 0.622; C 1.704 -1.920 -0.469; C 2.354 -2.109 -1.812; C 0.502 -2.546 -0.008; C 0.304 -2.206 1.350; C 1.387 -1.384 1.752; H 3.180 -0.644 0.615; H 2.944 -1.228 -2.106; H 3.044 -2.967 -1.774; H 1.619 -2.315 -2.601; H -0.123 -3.222 -0.591; H -0.503 -2.565 1.991; H 1.586 -1.044 2.767"}}, {"species": "Y(MeCp)3⁻", "spin": "doublet", "⟨S²⟩_in_ωB97M-V": 0.75, "starts_relaxed": {"by the learned potential": 28, "by DFT": 3}, "in_ωB97X-D3(BJ)": {"parts": [{"part": "Y", "count": 1, "Hirshfeld_charge_e": 0.4, "Hirshfeld_spin": 0.57}, {"part": "MeCp", "count": 2, "distances_Å": {"Y–C": [2.679, 2.68, 2.692, 2.733, 2.75]}, "Hirshfeld_charge_e": -0.47, "Hirshfeld_spin": 0.14}, {"part": "MeCp", "count": 1, "distances_Å": {"Y–C": [2.692, 2.699, 2.701, 2.706, 2.707]}, "Hirshfeld_charge_e": -0.46, "Hirshfeld_spin": 0.14}], "angles_degrees": {"MeCp–Y–MeCp": [120, 121]}, "zero_point_energy_eV": 9.096, "atoms_Å": "Y 0.000 0.000 0.000; C 1.069 -0.389 2.440; C 0.726 -1.707 2.030; C -0.278 -2.597 2.710; C 1.557 -2.040 0.938; C 2.418 -0.941 0.663; C 2.134 0.066 1.620; H 0.624 0.148 3.280; H 0.181 -3.149 3.551; H -1.116 -2.008 3.116; H -0.699 -3.342 2.018; H 1.531 -2.978 0.380; H 3.189 -0.905 -0.108; H 2.630 1.033 1.695; C 1.393 2.254 -0.553; C 0.557 2.037 -1.680; C 1.010 1.752 -3.088; C -0.778 2.261 -1.255; C -0.773 2.576 0.130; C 0.580 2.584 0.556; H 2.479 2.142 -0.548; H 1.049 2.674 -3.698; H 2.016 1.303 -3.094; H 0.333 1.047 -3.597; H -1.658 2.202 -1.894; H -1.644 2.811 0.744; H 0.924 2.764 1.575; C -2.181 -1.585 0.035; C -2.569 -0.511 -0.811; C -3.678 0.465 -0.526; C -1.777 -0.588 -1.980; C -0.890 -1.695 -1.864; C -1.170 -2.327 -0.624; H -2.624 -1.811 1.007; H -3.503 1.438 -1.011; H -3.771 0.647 0.556; H -4.651 0.086 -0.889; H -1.825 0.100 -2.825; H -0.178 -2.032 -2.618; H -0.679 -3.220 -0.240"}}], "notes_on_the_results": {"doubts": ["In ωB97M-V, Y(MeCp)2⁻ is a mixture of spins (⟨S²⟩ is 0.19, against 0.00 for a pure singlet), and no energy is corrected for that.", "The methods disagree on the spin of MeCp⁺: the singlet is lower in ωB97M-V, by up to 0.04 eV. The relaxed MeCp⁺ is taken as the triplet in every method.", "Y(MeCp)3⁻ holds its electron so weakly that more diffuse functions might bind it markedly more."]}, "run_times": ["ωB97X-D3(BJ) relaxations of a neutral species, with its vibrations, and its single points in four functionals and with spin–orbit coupling, and its ions at that structure, its Hartree–Fock orbitals and its dipole in small fields, in PySCF (40 atoms): 4,401 s on 32 vCPUs (AMD EPYC).", "search over the ions' shapes, conformers and spins, with the learned potential OrbMol-v2, 3 runs (13 to 40 atoms): 146 to 678 s each on 4 vCPUs (AMD EPYC).", "ωB97X-D3(BJ) relaxations of a cation, with its vibrations, and its single points in four functionals and with spin–orbit coupling, in PySCF (40 atoms): 3,424 s on 32 vCPUs (AMD EPYC).", "ωB97X-D3(BJ) relaxations of an anion, with its vibrations, and its single points in four functionals and with spin–orbit coupling, in PySCF (40 atoms): 4,781 s on 32 vCPUs (AMD EPYC).", "ωB97X-D3(BJ) relaxations of a neutral species, with its vibrations, and its single points in four functionals and with spin–orbit coupling, and its ions at that structure, its Hartree–Fock orbitals and its dipole in small fields, in PySCF (27 atoms): 3,098 s on 16 vCPUs (AMD EPYC).", "ωB97X-D3(BJ) relaxations of a cation, with its vibrations, and its single points in four functionals and with spin–orbit coupling, in PySCF (27 atoms): 1,946 s on 16 vCPUs (AMD EPYC).", "ωB97X-D3(BJ) relaxations of an anion, with its vibrations, and its single points in four functionals and with spin–orbit coupling, in PySCF (27 atoms): 6,489 s on 16 vCPUs (AMD EPYC).", "ωB97X-D3(BJ) relaxations of a neutral species, with its vibrations, and its single points in four functionals and with spin–orbit coupling, and its ions at that structure, its Hartree–Fock orbitals and its dipole in small fields, in PySCF (13 atoms): 669 s on 4 vCPUs (AMD EPYC).", "ωB97X-D3(BJ) relaxations of a cation, with its vibrations, and its single points in four functionals and with spin–orbit coupling, in PySCF (13 atoms): 481 s on 4 vCPUs (AMD EPYC).", "ωB97X-D3(BJ) relaxations of an anion, with its vibrations, and its single points in four functionals and with spin–orbit coupling, in PySCF (13 atoms): 534 s on 4 vCPUs (AMD EPYC)."]}